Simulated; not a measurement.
{"formula": "Ca3(BO3)2", "space_group": "R-3c", "property": "dielectric response", "method": {"name": "r²SCAN perturbation theory, at 0 K", "program": "dft", "known_error": "In our tests against measurements, in r²SCAN, electronic permittivities of main-group and closed-shell compounds were typically 4% too high (65 crystals), and static ones under 20 were 4% off (85, mostly measured at room temperature)."}, "notes": ["The indices and the reflectance, at normal incidence, hold well below the gap and above the vibrations, and the polarisability is by Clausius and Mossotti's relation. A single permittivity is a mean over directions, and the single index and the reflectance follow from the mean electronic permittivity. The principal indices are listed lowest first, and the birefringence is their spread.", "Tensors have x along a and y in the plane of a and b, and a Born tensor is that of the atom at its site's listed position, with a row for each direction of the field.", "The listed frequencies are harmonic, at Γ and transverse, with each degenerate set given once. Stability away from Γ wasn't calculated.", "The remaining notes are on the crystal's structure and ground state.", "The gap in r²SCAN is typically 20 to 30% too narrow, by our tests."], "caution": "The crystal's structure or ground state is in some doubt; see the notes after the results.", "values": {"static_permittivity": 10.2, "electronic_permittivity": 3.01, "ionic_permittivity": 7.17, "refractive_index": 1.74, "principal_refractive_indices": [1.659, 1.773, 1.773], "birefringence": 0.114, "reflectance_below_the_gap": 0.072, "electronic_polarisability_Å3_per_formula_unit": 12.1, "static_permittivity_tensor": [[9.06, 0, 0], [0, 9.06, 0], [0, 0, 12.4]], "electronic_permittivity_tensor": [[3.14, 0, 0], [0, 3.14, 0], [0, 0, 2.75]], "born_charges_e": [{"site": "Ca", "mean": 2.4, "tensor": [[2.47, 0, 0], [0, 2.55, 0.08], [0, 0.03, 2.18]]}, {"site": "B", "mean": 2.0, "tensor": [[2.63, 0.01, 0], [-0.01, 2.63, 0], [0, 0, 0.75]]}, {"site": "O", "mean": -1.87, "tensor": [[-1.93, 0.33, -0.07], [0.32, -2.33, 0.11], [-0.06, 0.1, -1.34]]}], "infrared_active_frequencies_cm-1": [136, 154, 228, 233, 270, 271, 283, 313, 342, 611, 622, 695, 908, 1234, 1274], "permittivity_that_each_adds": [0.4, 2.73, 0.0, 0.29, 0.09, 0.22, 1.48, 0.78, 0.64, 0.02, 0.01, 0.12, 0.0, 0.28, 0.11], "other_optical_frequencies_cm-1": [78, 163, 194, 195, 209, 216, 251, 256, 268, 271, 277, 283, 303, 307, 317, 320, 343, 605, 607, 733, 755, 779, 919, 932, 933, 1234, 1275], "highest_polar_longitudinal_frequency_cm-1": 1370}, "structure": {"cell": {"a": 8.624, "c": 11.773}, "sites": [["Ca", "18e", 0.3586, 0, 0.25], ["B", "12c", 0, 0, 0.1174], ["O", "36f", 0.0129, 0.1663, 0.385]], "relaxed_in": "r²SCAN", "starting_structure": "a measured one from the Crystallography Open Database"}, "ground_state": {"method": "r²SCAN", "program": "dft", "energy_above_hull_meV_per_atom": 0, "magnetic_order": "none"}, "notes_on_the_results": {"notes": ["Of the 7.17 that the ions add to the mean permittivity, 2.73 comes from the vibration at 154 cm⁻¹ (kinetic energy 62% Ca and 30% O), 1.48 from that at 283 cm⁻¹ (63% O and 32% Ca) and 0.78 from that at 313 cm⁻¹ (52% O and 45% Ca). The lowest vibration that adds 0.1 or more is at 136 cm⁻¹ (74% Ca and 26% O), and adds 0.40. The polar vibrations' mean frequency, weighted by what each adds and taken over inverse squares, is 200 cm⁻¹.", "The lowest optical vibration's kinetic energy is 64% Ca and 34% O, and the highest one's 73% B and 26% O.", "The structure's symmetry forbids piezoelectricity.", "The remaining notes are on the crystal's structure and ground state.", "Learned potentials relaxed some other structures of this formula and put them higher, and DFT didn't calculate them, so one may still be lower."]}, "run_times": {"this_property": ["r²SCAN DFPT Γ-point phonons, permittivity and Born charges with their ground state (22 atoms, 50 k-points, 50-point k-mesh for the density and further k-points of its own for the field's response): 35 s on 16 vCPUs (AMD EPYC)."]}}